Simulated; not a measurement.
{"formula": "Ca2Ni4ZnAs3", "space_group": "P-4m2", "property": "relaxed structure and formation energy", "method": {"name": "r²SCAN", "program": "dft", "known_error": "On compounds other than oxides and halides in our tests, it missed measured formation enthalpies by 0.06 eV per atom and volumes by 1.6% on average. Its competing phases and elements may have used any of our builds. Put on one zero, their energies agreed within 0.13 meV per atom in nine of ten, but about one magnetic run in fifty ended in another state."}, "notes": ["A learned potential took the relaxation's first steps, and DFT finished it. No distortion of lower symmetry was looked for, except any that an order of spins or orbitals brings, so the crystal may be unstable against one.", "The hull is built from a list of measured and predicted phases of these elements, in the same method. Most of those were relaxed by a learned potential and then loosely by DFT, which in a few left the potential's cell as it was.", "In our tests the cohesive energies of 22 transition metals missed by 0.4 eV per atom on average, and a compound carries its elements' errors in proportion.", "The states at the Fermi level are averaged over about 0.1 eV.", "A label such as Ni1 counts that element's sites, in the structure's order.", "Our list of phases has no other structure of this formula, so none was compared."], "structure": {"cell": {"a": 4.056, "c": 9.653}, "sites": [["Ca", "2g", 0, 0.5, 0.2467], ["Ni", "1a", 0, 0, 0], ["Ni", "1b", 0.5, 0.5, 0], ["Ni", "2g", 0, 0.5, 0.628], ["Zn", "1c", 0.5, 0.5, 0.5], ["As", "1d", 0, 0, 0.5], ["As", "2g", 0, 0.5, 0.8682]], "relaxed_in": "r²SCAN", "before_relaxation": {"source": "a calculated one from the Alexandria database", "space_group": "P-4m2", "cell": {"a": 4.106, "c": 9.707}, "sites": [["Ca", "2g", 0, 0.5, 0.2461], ["Ni", "1a", 0, 0, 0], ["Ni", "1b", 0.5, 0.5, 0], ["Ni", "2g", 0, 0.5, 0.629], ["Zn", "1c", 0.5, 0.5, 0.5], ["As", "1d", 0, 0, 0.5], ["As", "2g", 0, 0.5, 0.8693]]}}, "values": {"formation_energy_eV_per_atom": -0.67, "energy_above_hull_meV_per_atom": 30, "cohesive_energy_eV_per_atom": 3.96, "band_gap_eV": 0.0, "states_at_fermi_level_per_eV_per_atom": 0.56, "unenhanced_sommerfeld_coefficient_mJ_per_K2_per_mol_of_atoms": 1.32, "density_g_per_cm3": 6.33, "volume_Å3_per_atom": 15.88, "magnetic_order": "none", "dimensions_of_bonding": 3, "is_polar": false, "nearest_neighbours_Å": {"Ni–As": 2.32, "Ni–Zn": 2.37, "Ca–As": 3.08}, "neighbours": {"Ca": "6 As (4 at 3.08 and 2 at 3.18 Å), 8 Ni (4 at 3.11 and 4 at 3.13 Å) and 2 Zn at 3.18 Å [CaAs₆ trigonal prism; 1 more As at 3.65 Å]", "Ni1 and Ni2": "4 As at 2.39 Å and 4 Ni at 2.87 Å [NiAs₄ tetrahedron, angles 106 to 116°]", "Ni3": "3 As (1 at 2.32 and 2 at 2.37 Å) and 2 Zn at 2.37 Å [NiAs₃, flat, with angles of 117 and 121°]", "Zn": "4 Ni at 2.37 Å and 4 As at 2.87 Å", "As1": "4 Ni at 2.37 Å, 4 Zn at 2.87 Å and 4 Ca at 3.18 Å", "As2": "5 Ni (1 at 2.32 and 4 at 2.39 Å) and 4 Ca at 3.08 Å"}, "lowest_mixture_of_other_formulas": [{"formula": "CaNi3As2", "space_group": "C2/m", "share_of_atoms": 0.6, "formation_energy_eV_per_atom": -0.635, "structure_is_from": "Alexandria"}, {"formula": "Ca2ZnAs2", "space_group": "Cmc2_1", "share_of_atoms": 0.167, "formation_energy_eV_per_atom": -1.163, "structure_is_by_analogy": true}, {"formula": "NiZn", "space_group": "P4/mmm", "share_of_atoms": 0.133, "formation_energy_eV_per_atom": -0.254, "structure_is_from": "the Materials Project"}, {"formula": "CaNiAs", "space_group": "P6_3/mmc", "share_of_atoms": 0.1, "formation_energy_eV_per_atom": -0.908, "structure_is_from": "our own calculations"}], "energy_above_that_mixture_meV_per_atom": 30}, "notes_on_the_results": {"notes": ["Through its 6 As, Ca shares faces with 2 Ca, edges with 2 Ca, 9 Ni and 2 Zn, and corners with 8 Ca (Ca–As–Ca 126 to 138°), 10 Ni and 4 Zn. Through their 4 As, Ni1 and Ni2 each share edges with 4 Ca and 4 Ni, and corners with 8 Ca and 8 Ni (Ni–As–Ni 116 to 122°). Through its 3 As, Ni3 shares edges with 5 Ca and 2 Zn, and corners with 2 Ca, 10 Ni (Ni–As–Ni 106 to 122°) and 4 Zn. Through its 4 As, Zn shares edges with 4 Ca, 4 Ni and 4 Zn, and corners with 8 Ca, 8 Ni and 4 Zn (Zn–As–Zn 180°).", "The formation energy is relative to fcc Ca, ferromagnetic fcc Ni, hcp Zn and black As (not its usual form).", "No lower state came from starting with parallel or opposed spins. The first, coarse run had moments, which died in the relaxation."]}, "run_times": {"relaxation_and_ground_state": ["The learned potential PET-OMat, first guess at the structure, which DFT may not use (10 atoms): 7 s on 4 vCPUs (Intel Xeon).", "r²SCAN single point, 10 runs: from 14 s (10 atoms, 196 k-points, light settings) to 69 s (20 atoms, 98 k-points, spin-polarised, light settings) on 4 vCPUs (AMD EPYC), summing to 4.6 min.", "r²SCAN single point, 2 runs (20 atoms, spin-polarised, light settings): 30 s (108 k-points) and 43 s (128 k-points) on 16 vCPUs (AMD EPYC).", "r²SCAN relaxation, 2 runs (10 atoms, 256 k-points, spin-polarised, 5 steps): 20 to 22 s each on 16 vCPUs (AMD EPYC).", "r²SCAN single point with band energies (10 atoms, 294 k-points, bands at 148 k-points): 18 s on 16 vCPUs (AMD EPYC).", "Together these used 54 vCPU-minutes."]}}